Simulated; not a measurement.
{"molecule": "Ge(OH)(dmamp)", "what": "The cross section and rate for the ionisation of (1-dimethylamino-2-methyl-2-propoxo)(hydroxo)germanium by electrons, with its polarisability, in the gas", "formula": "C6H15GeNO2", "ligands": {"OH": "hydroxo", "dmamp": "1-dimethylamino-2-methyl-2-propoxo"}, "about": "Each species is calculated as one molecule in vacuum, in its lowest form found. Molecules are chosen to fill series, and some have never been made.", "series": ["The ions of M(OH)(dmamp), in the gas", "The ions of Ge(dmamp)X, in the gas", "The ions of Ge(OH)X, in the gas", "The ions of Ge(OH)₂₋ₙ(dmamp)ₙ, in the gas"], "method": {"structure": "The lowest form found of the neutral, a singlet, from starts that the learned potential OrbMol-v2 proposed. It was relaxed in ωB97X-D3(BJ), in PySCF.", "cross_section": "The binary-encounter-Bethe (BEB) model of Kim and Rudd (Phys. Rev. A 50, 3954), a formula with no fitted constant, on the binding and kinetic energies of Hartree–Fock orbitals from PySCF 2.15.1. Those are in def2-TZVP. The level with the largest share (95%) of the orbital that ωB97X-D3(BJ)'s ion lacks is moved to ωB97M-V's vertical ionisation energy, as is any that lies above that, and the others keep Hartree–Fock's energies, which are often too deep. The rates depend strongly on those levels, so they're rougher than the peak. It's the total over all the ions that a collision gives, but leaves out excitation followed by autoionisation. Orbitals of like energies are listed together. Atoms beyond Ne have that basis uncontracted, and SBKJC core potentials, after Huo and Kim (Chem. Phys. Lett. 319, 576). Ionisation from those cores is left out.", "on_G₀W₀'s_levels": "The same sum, on ωB97X-D3(BJ)'s orbitals in that basis, with their binding energies from PySCF's G₀W₀ (density-fitted, by analytic continuation), and with no level moved. Each estimates a band of the photoelectron spectrum, without spin–orbit coupling, though beyond about 20 eV a real band often breaks up into satellites. Levels that DFT puts deeper than 40 eV only keep DFT's energies, and are marked so. A level's make-up is Löwdin's, in the free atoms' orbitals.", "dipole_and_polarisability": "ωB97M-V without its VV10 term, in PySCF, with all electrons in x2c-TZVPPall and diffuse functions. The polarisability is the electronic part alone, from the dipole in small static fields."}, "checks_against_measurements": ["On 13 measured peak cross sections of main-group molecules (etchants, CO2 and halides of Si, Ga, Ge and Sn), BEB on Hartree–Fock's levels is off by a mean of 1.54 Å² (20.6%), and it misses the limits that were set beforehand (20% in values, 50% in their differences, and 85% of those with the right sign). Its mean signed error is -9.8%, and its largest is 3.71 Å². Its differences between related molecules are 38% off, and 10 of the 11 that are clearly not zero have the right sign. On those 13, BEB on G₀W₀'s levels is off by 22.7%, and misses the limits too. On 7 more (alcohols, oxides of nitrogen and C2H2), which are too few to judge, the two are off by 12.5% and 20.6%, or 16.1% and 19.5% with a rough value for SiMe4.", "The rates, and the cross sections away from the peak, aren't checked.", "On 240 measured photoelectron bands up to 20 eV, of 50 small closed-shell molecules with no metal (matched in order), G₀W₀ is off by a mean of 0.24 eV (1.6%) and at most 1.0 eV, which passes the limit of 3% that was set beforehand. On 58 measured first bands of closed shells, many with heavy atoms, G₀W₀ is off by a mean of 0.15 eV (1.3%) and at most 0.5 eV, which passes the limit of 3% that was set beforehand. Radicals' aren't checked.", "On 16 measured polarisabilities (of hydrides, halides, three metallocenes and OsO4), ωB97M-V is off by a mean of 0.31 Å³ (3.6%), which passes the limit of 6% that was set beforehand, as do its trends. It had no case like this one, so this counts as unchecked."], "vertical_ionisation_energy_eV": {"ωB97M-V": 8.26, "PBE0-D3(BJ)": 8.04, "r²SCAN-D4": 7.93, "B2GP-PLYP-D3(BJ)": 8.18}, "Hartree–Fock_orbitals_[binding_eV,kinetic_eV,electrons]": [[8.7, 27.6, 2, "moved to the ionisation energy"], [11.0, 53.9, 2], [11.5, 51.9, 2], [11.9, 44.4, 2], [12.7, 52.0, 2], [13.3, 37.1, 2], [13.5, 42.3, 2], [13.7, 32.1, 2], [13.9, 42.5, 2], [14.5, 33.9, 2], [14.9, 30.2, 2], [15.0, 38.0, 2], [15.3, 34.2, 2], [15.6, 30.6, 2], [16.0, 31.1, 2], [16.2, 37.1, 2], [16.5, 30.5, 2], [17.3, 38.7, 2], [18.2, 31.8, 4], [19.8, 30.9, 2], [20.5, 40.5, 2], [22.9, 38.4, 2], [25.1, 35.0, 2], [26.1, 37.2, 2], [26.7, 36.8, 2], [28.4, 40.9, 2], [34.3, 52.6, 2], [34.6, 71.2, 2], [35.8, 59.7, 2], [306.1, 436.0, 12], [424.9, 601.9, 2], [558.0, 794.4, 4]], "BEB_cross_section_Å²": {"10 eV": 0.404, "12 eV": 0.966, "15 eV": 2.65, "20 eV": 7.36, "30 eV": 15.0, "50 eV": 21.7, "70 eV": 23.4, "100 eV": 23.1, "200 eV": 18.7, "500 eV": 11.1, "1000 eV": 6.76}, "its_peak": {"eV": 79, "Å²": 23.5}, "BEB_rate_coefficient_for_Maxwellian_electrons_m³_per_s": {"kT = 2 eV": {"value": 6e-16, "with_the_methods'_highest_and_lowest_ionisation_energies": [6e-16, 7e-16]}, "kT = 3 eV": {"value": 4.3e-15, "with_the_methods'_highest_and_lowest_ionisation_energies": [4.3e-15, 4.7e-15]}, "kT = 5 eV": {"value": 2.8e-14, "with_the_methods'_highest_and_lowest_ionisation_energies": [2.8e-14, 2.9e-14]}, "kT = 10 eV": {"value": 1.5e-13, "with_the_methods'_highest_and_lowest_ionisation_energies": [1.5e-13, 1.5e-13]}}, "on_G₀W₀'s_levels": {"G₀W₀_levels_[binding_eV,kinetic_eV,electrons,make-up]": [[8.4, 33.2, 2, "32% Ge 4p, 29% Ge 4s"], [9.4, 58.1, 2, "70% O 2p, 20% C 2p"], [10.1, 56.8, 2, "57% O 2p, 21% N 2p"], [10.7, 53.3, 2, "62% O 2p, 20% C 2p"], [11.2, 46.3, 2, "44% O 2p"], [12.3, 38.4, 4, "48% C 2p, 24% H 1s"], [12.7, 43.3, 2, "36% C 2p, 35% O 2p"], [12.8, 33.9, 2, "51% C 2p, 35% H 1s"], [13.6, 35.4, 4, "44% C 2p, 27% H 1s"], [13.9, 30.9, 2, "53% C 2p, 35% H 1s"], [14.3, 33.8, 2, "53% C 2p, 26% H 1s"], [14.5, 31.0, 2, "57% C 2p, 31% H 1s"], [14.9, 31.4, 2, "57% C 2p, 26% H 1s"], [14.9, 36.2, 2, "46% C 2p, 24% H 1s"], [15.2, 30.4, 2, "60% C 2p, 22% H 1s"], [15.9, 37.9, 2, "33% O 2p, 28% C 2p"], [16.7, 32.5, 4, "48% C 2p, 20% H 1s"], [17.8, 31.7, 2, "36% C 2p, 22% N 2p"], [18.3, 39.9, 2, "25% O 2p, 21% C 2p"], [20.5, 39.2, 2, "31% H 1s, 26% C 2s"], [22.1, 35.8, 2, "47% C 2s, 32% H 1s"], [23.0, 38.2, 2, "45% C 2s, 25% H 1s"], [23.7, 37.9, 2, "46% C 2s, 30% H 1s"], [24.5, 42.7, 2, "48% C 2s"], [29.1, 57.9, 2, "27% O 2s, 26% N 2s"], [29.3, 71.4, 2, "72% O 2s"], [30.1, 53.9, 2, "31% O 2s, 22% C 2s"], [280.1, 435.5, 12, "99% C 1s", "DFT's"], [393.7, 601.4, 2, "100% N 1s", "DFT's"], [521.6, 793.8, 4, "100% O 1s", "DFT's"]], "BEB_cross_section_Å²": {"10 eV": 0.377, "12 eV": 1.32, "15 eV": 3.85, "20 eV": 9.68, "30 eV": 18.3, "50 eV": 25.5, "70 eV": 27.1, "100 eV": 26.5, "200 eV": 21.1, "500 eV": 12.4, "1000 eV": 7.55}, "its_peak": {"eV": 76, "Å²": 27.1}, "BEB_rate_coefficient_for_Maxwellian_electrons_m³_per_s": {"kT = 2 eV": 7.7e-16, "kT = 3 eV": 5.7e-15, "kT = 5 eV": 3.6e-14, "kT = 10 eV": 1.9e-13}, "agreement": "Its first level, at 8.39 eV, is 2% above ωB97M-V's vertical ionisation energy. Its peak is 15% above that on Hartree–Fock's levels, and its rate at kT = 3 eV is 32% above theirs."}, "in_ωB97M-V": {"dipole_moment_D": 3.96, "mean_polarisability_Å³": 18.1}, "atoms_in_ωB97X-D3(BJ)_Å": "Ge 0.000 0.000 0.000; O -0.907 -1.362 -0.852; H -0.877 -2.163 -0.319; O -1.039 1.406 -0.520; C -1.318 1.589 -1.897; C -2.712 1.040 -2.220; C -1.279 3.094 -2.196; C -0.260 0.807 -2.737; N 0.921 0.455 -1.921; C 1.824 1.595 -1.710; C 1.646 -0.688 -2.491; H -3.470 1.597 -1.648; H -2.764 -0.021 -1.937; H -2.942 1.142 -3.295; H -1.996 3.611 -1.541; H -0.283 3.522 -2.010; H -1.553 3.296 -3.244; H 0.054 1.380 -3.627; H -0.695 -0.143 -3.071; H 1.290 2.388 -1.172; H 2.675 1.271 -1.095; H 2.198 1.986 -2.672; H 2.044 -0.447 -3.493; H 2.483 -0.951 -1.829; H 0.961 -1.542 -2.556", "run_times": ["ωB97X-D3(BJ) relaxations of a neutral species, with its vibrations, and its single points in four functionals and with spin–orbit coupling, and its ions at that structure, its Hartree–Fock orbitals and its dipole in small fields, in PySCF (25 atoms): 1,083 s on 16 vCPUs (AMD EPYC).", "ωB97X-D3(BJ) single points of a neutral and its cation, with the neutral's Hartree–Fock orbitals and G0W0 levels, in PySCF (25 atoms): 194 s on 16 vCPUs (Intel Xeon)."]}